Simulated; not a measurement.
{"formula": "Ti5VN3", "space_group": "Cmmm", "property": "magnetic moments under pressure", "method": {"name": "r²SCAN, from cells of slightly less and more volume with the shape and atoms relaxed, at 0 K", "program": "dft", "known_error": "In our tests of r²SCAN on three strongly magnetic metals, the net moment's fall with pressure was within 12% of the measured one in two of them, but three times too small in YFe₂, and in 29 crystals whose d ln m/d ln V was 1 or more, another meta-GGA found no magnetic order in half, and typically differed by a factor of two in the rest."}, "notes": ["The remaining notes are on the crystal's structure and ground state.", "r²SCAN can give a metal moments that are too large, or that the real one lacks, and can choose the wrong order."], "caution": "Some of these results are doubtful; see the notes after them.", "values": {"log_moment_slope_with_log_volume": 5.34, "hydrostatic_bulk_modulus_GPa": 216}, "structure": {"cell": {"a": 6.966, "b": 20.568, "c": 3.01}, "sites": [["Ti", "4g", 0.2974, 0, 0], ["Ti", "4j", 0, 0.0677, 0.5], ["Ti", "4j", 0, 0.2668, 0.5], ["Ti", "8p", 0.2054, 0.1648, 0], ["V", "4j", 0, 0.4021, 0.5], ["N", "2a", 0, 0, 0], ["N", "2c", 0.5, 0, 0.5], ["N", "4i", 0, 0.3358, 0], ["N", "4j", 0, 0.167, 0.5]], "relaxed_in": "r²SCAN", "starting_structure": "a calculated one from the Alexandria database"}, "ground_state": {"method": "r²SCAN", "program": "dft", "energy_above_hull_meV_per_atom": 40, "magnetic_order": "antiferromagnetic"}, "notes_on_the_results": {"notes": ["With 2% less and more volume (steps of 0.02 in ln V), and the shape and atoms relaxed, in the same magnetic order, the pressure changes by +4.46 and −4.19 GPa, which is a bulk modulus of 216 GPa. Each 1% of volume changes a by 0.33%, b by 0.36% and c by 0.31%.", "The integral of the spin density's size, which is 0.12 μB per atom, changes by −9.97% when squeezed and by +11.38% when stretched, so d ln m/d ln V is 5.34.", "Its elastic constants didn't settle whether the structure is mechanically stable, and these results are for it with its symmetry kept.", "The remaining notes are on the crystal's structure and ground state.", "In its magnetic order, a distortion strains the crystal by up to 0.4% and shifts atoms by up to 0.04 Å, which is averaged out in the structure that is given."]}, "run_times": {"this_property": ["r²SCAN relaxation in a fixed cell, 9 runs (36 atoms, 192 k-points, spin-polarised): from 1.9 min (4 steps) to 5.2 min (5 steps) on 16 vCPUs (Intel Xeon), summing to 29 min."]}}